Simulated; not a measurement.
{"title": "Further dissociation, on bare monoclinic HfO₂(-111): first InMe₃ dissociates at its bond to Me; and in this step the fragment gives Me to the face", "sort": "further dissociation", "process": "Steps of this sort occur in chemical vapour and atomic layer deposition. These molecules and this surface are one of many combinations that were calculated for comparison, and need not be a working process.", "equation": "InMe₂* → InMe* + Me*", "notation": "A star marks what is bound to the surface. Me is methyl.", "surface": "bare monoclinic HfO₂(-111), carrying the product of InMe₃ → InMe₂* + Me*. Its In atom is bonded to two O of the face's own", "molecules": ["InMe₃, trimethylindium (TMIn)"], "series": [{"series": "on several surfaces: first InMe₃ dissociates at its bond to Me; and in this step the fragment gives Me to the face", "what_changes": "the surface", "here": "bare monoclinic HfO₂(-111)"}, {"series": "on bare monoclinic HfO₂(-111): first MMe₃ dissociates at its bond to Me; and in this step the fragment gives Me to the face", "what_changes": "the central atom M", "here": "In"}, {"series": "on bare monoclinic HfO₂(-111): InMe₃ loses one Me after another, the first as it arrives from the gas", "what_changes": "the number of ligands already lost", "here": 1}], "method": {"slab": "The slab was cut from the bulk crystal, with 3 trilayers, of which the lowest is held. Its back is bare and relaxed. The cell has r²SCAN+rVV10's own lattice constants. For this record DFT relaxed all but the 36 held atoms of the slab's 121 (Hf₃₆InC₃H₉O₇₂), in a periodic cell of 11.87 by 12.09 Å at 114° (1.31 nm²) that is 25 Å high. Any DFT that went into making the slab beforehand, as for its lattice constants, was done in our DFT code, another plane-wave PAW code.", "dft": "Plane-wave PAW DFT in VASP 6.6.1, with a cutoff of 500 eV, the Γ point alone, Gaussian smearing of 0.01 eV and a dipole correction. The PAW datasets are VASP's C_GW_new, H_GW, Hf_sv_GW, In_d and O_GW_new, whose projectors are applied in real space on slabs. Structures were converged on r²SCAN+rVV10's own forces, to 0.03 eV/Å unless a doubt says otherwise, by our optimiser, in which a learned potential only chooses the next point. Each energy is then a single point from a fresh start, with its total moment held at a whole number. Where a closed shell on a slab had orbitals that polarise easily, or a narrow gap, a start with opposed moments was tried too, and a triplet if that won, if the gap was narrow or, in r²SCAN+rVV10, if one atom had filled and empty levels close together. A molecule with a small gap was tried at other total moments. Other methods began from r²SCAN+rVV10's moments, and on a slab kept an open shell's total. The lowest state is given, and that search can miss a lower one. The values in HSE06-D3(BJ), rev-vdW-DF2 and RPBE are such single points on r²SCAN+rVV10's structures, and not those methods' own minima or saddles. RPBE has no dispersion term, so can put a state that dispersion binds, as it does a large adsorbed molecule, far too high. Short launches in RPBE start each run, seed its spins, and print the charges of r²SCAN+rVV10's orbitals, which they then hold still. Their energies and forces, of which VASP can warn, aren't used.", "search": "Paths were searched with the potential PET-MAD (PET-MAD-S 1.6, learned from r²SCAN without spin), with D3(BJ) added. From 12 choices of reacting atoms it relaxed 209 poses with the bonds half made, tried to climb from 34 of them to saddles, and drove the bonds from 20 other starts, and found 16 paths, repeats included. A second learned potential made 172 further searches for saddles. The path that is given began as the second potential's proposal. 5 of the lowest paths were then tried in DFT. The record gives one that runs downhill from the gas if there is one, and otherwise the lowest, preferring those without side reactions. Each saddle has a negative curvature in DFT, and was followed down on both sides. A lower path, or another reaction altogether, may exist.", "zero_point_terms": "They are harmonic, from the vibrations of 19 atoms at and around the reacting bonds, with all the others held. Each is for r²SCAN+rVV10's own states, and needn't suit a method whose value is between others. DFT's are from central differences of 0.03 Å, which soften the turning of an X–H, so that a free H₂'s or HF's reads up to about 200i cm⁻¹. "}, "known_errors": ["This sort of step hasn't been checked against measurements. Where 17 of our saddles' energies from the gas were set against experiments, mostly for small molecules on silicon and metals, r²SCAN+rVV10 was off by 0.38 eV on average (70% of their mean size), and too low in 16. On the same structures the error was 0.30 eV (55%) in rev-vdW-DF2, 0.28 eV (51%) in RPBE. These checks, and any counts of repeated searches, are from calculations in our DFT code, another code. On our DFT code's structures for 81 cases, VASP's barriers and energies differed from that code's by a mean 0.016 eV in r²SCAN+rVV10 (1.4% of their mean size), by 0.009 eV or less in HSE06-D3(BJ) and RPBE (under 1%), and by 0.031 eV in rev-vdW-DF2 (3%). In the 38 quickest of 64 cases that were repeated whole, r²SCAN+rVV10's values differed by a median 0.013 eV (1%). But three of those searches ended with another path or site, and had values up to fourfold, or 1.5 eV, apart.", "In 97 random steps of this kind, searched with one potential, a second search with twice the tries found a path more than 0.1 eV lower, or one with no barrier, in 16, where barriers averaged 0.9 eV. Three slower ones hadn't ended, and neither search can find a mechanism that wasn't among its routes.", "In our DFT code, a finer k-mesh moved barriers and reaction energies by under 0.01 eV on average (under 1%), and by 0.17 eV at most.", "Energies are electronic ones, extrapolated to no smearing, with no zero-point, thermal or entropy terms and no spin–orbit coupling. They hold for this slab and coverage, and the slab's size wasn't varied for this case."], "reacting_bonds": {"site_and_mechanism": "towards a Hf atom bonded to six O, with the In brought to an O atom bonded to three Hf (as the search began, since a pair that it drew together doesn't meet on the path)", "bonds_to_form": ["C118–Hf88"], "bonds_to_break": ["In109–C118"], "pairs_that_the_search_drew_together": ["In109–O102"]}, "outcome": "One saddle was found on the path.", "values": [{"quantity": "barrier", "definition": "The energy of the saddle less that of the surface before the step.", "eV": {"r²SCAN+rVV10": 1.1, "HSE06-D3(BJ)": 1.21, "rev-vdW-DF2": 1.14, "RPBE": 1.37}, "agreement": "The slab's 3 methods with dispersion span 0.11 eV, or 10% of r²SCAN+rVV10's value.", "zero_point_term_to_add_eV": {"r²SCAN+rVV10": -0.03}}, {"quantity": "reverse barrier", "definition": "The energy of the saddle less that of the path's end.", "eV": {"r²SCAN+rVV10": 0.02, "HSE06-D3(BJ)": 0.02, "rev-vdW-DF2": 0.02, "RPBE": 0.03}, "agreement": "The slab's 3 methods with dispersion span 0.00 eV.", "zero_point_term_to_add_eV": {"r²SCAN+rVV10": -0.01}}, {"quantity": "reaction energy", "definition": "The energy of the path's end less that of the surface before the step. It's negative where the step releases energy. The product is the minimum in which this path ends, and may not be the lowest.", "eV": {"r²SCAN+rVV10": 1.08, "HSE06-D3(BJ)": 1.18, "rev-vdW-DF2": 1.12, "RPBE": 1.34}, "agreement": "The slab's 3 methods with dispersion agree on the sign, and span 0.10 eV, or 9% of r²SCAN+rVV10's value. RPBE, without dispersion, has the same sign as r²SCAN+rVV10.", "zero_point_term_to_add_eV": {"r²SCAN+rVV10": -0.02}}], "rate_constants": {"about": "log₁₀ of rates in s⁻¹ over one saddle at one site, by harmonic transition-state theory. Each takes its method's energies, and r²SCAN+rVV10's quantum vibrations of the atoms that the zero-point terms cover, with those under 50 cm⁻¹ raised to that. The spread is that of the methods with dispersion. It isn't the whole error, since tunnelling, other paths, anharmonic motion and the other atoms' entropy are left out. None is given where a barrier is too low for the theory, or from a molecule that the method binds by under 3kT. They haven't been checked against measurements, and aren't rates of growth or etching.", "tables": [{"of": "From the surface before the step over the saddle.", "rates": [{"celsius": 100, "log10_per_second": {"r²SCAN+rVV10": -2.8, "HSE06-D3(BJ)": -4.2, "rev-vdW-DF2": -3.3, "RPBE": -6.4}, "spread_in_decades": 1.4}, {"celsius": 200, "log10_per_second": {"r²SCAN+rVV10": 0.2, "HSE06-D3(BJ)": -0.9, "rev-vdW-DF2": -0.2, "RPBE": -2.6}, "spread_in_decades": 1.1}, {"celsius": 300, "log10_per_second": {"r²SCAN+rVV10": 2.2, "HSE06-D3(BJ)": 1.3, "rev-vdW-DF2": 1.9, "RPBE": -0.1}, "spread_in_decades": 0.9}, {"celsius": 400, "log10_per_second": {"r²SCAN+rVV10": 3.7, "HSE06-D3(BJ)": 2.9, "rev-vdW-DF2": 3.4, "RPBE": 1.7}, "spread_in_decades": 0.8}]}]}, "notes": ["A separate search over sites and conformers found no product of this equation alone that lies more than 0.05 eV below this path's.", "HSE06-D3(BJ)'s exact exchange is on VASP's coarser grid (PRECFOCK = Fast). "], "states": {"about": "All of these are r²SCAN+rVV10's, unless a key names another method. An atom's number is its place in the cell, and a bonded neighbour is any atom within about 1.3 times the sum of the covalent radii, which at a saddle can be a mere contact. Energies count from the surface before the step, with any arriving gas far away. An imaginary wavenumber is from DFT's curvature along a direction that the optimiser's model gave, so its size is roughly a lower limit. Stiff vibrations are the harmonic ones above 1300 cm⁻¹, of the atoms around the reacting bonds alone. A slab's gap and edges are those of the whole thin slab at its k-points, surface states and underside included, so they aren't the material's own. The dipole is the whole cell's, and is positive where its positive end is on top. Bader's charges are from VASP's smooth valence density, in basins that critic2 found, and in tests lay up to 0.23 e from those of our DFT code (about 6% of Si's, and 10% of H's). ", "in_order": [{"state": "the surface before the step", "is": "a minimum", "energy_eV": 0.0, "lengths_Å": {"C118–Hf88": 4.07, "In109–C118": 2.15, "In109–O102": 4.23}, "stiff_vibrations_per_cm": [1440, 1445, 3018, 3104, 3132], "bonded_neighbours_Å": {"Hf88": "O96 2.04, O67 2.09, O79 2.10, O101 2.11, O86 2.11, O77 2.14", "O102": "Hf89 2.11, Hf92 2.20, Hf99 2.27", "C118": "H119 1.09, H120 1.09, H121 1.09, In109 2.15"}, "bader_charges_e": {"Hf88": 2.62, "O102": -1.35, "In109": 1.4, "C118": -0.32}, "gap_eV": {"r²SCAN+rVV10": 3.29, "HSE06-D3(BJ)": 4.26}, "band_edges_from_the_vacuum_eV": {"r²SCAN+rVV10": {"highest_filled": -5.53, "lowest_empty": -2.23}, "HSE06-D3(BJ)": {"highest_filled": -6.1, "lowest_empty": -1.84}}, "dipole_e_Å": 0.08}, {"state": "the path's start", "is": "a minimum", "energy_eV": 0.01, "lengths_Å": {"C118–Hf88": 3.93, "In109–C118": 2.15, "In109–O102": 4.29}}, {"state": "the saddle", "is": "a saddle", "energy_eV": 1.1, "lengths_Å": {"C118–Hf88": 2.43, "In109–C118": 2.68, "In109–O102": 4.39}, "angles_deg": {"In109–C118–Hf88": 123}, "stiff_vibrations_per_cm": [1402, 1412, 2968, 3097, 3150], "bonded_neighbours_Å": {"Hf88": "O96 2.04, O79 2.14, O86 2.15, O101 2.17, O77 2.18, O67 2.28, C118 2.43", "O102": "Hf89 2.11, Hf92 2.19, Hf99 2.32", "C118": "H121 1.09, H119 1.10, H120 1.10, Hf88 2.43, In109 2.68"}, "bader_charges_e": {"Hf88": 2.61, "O102": -1.36, "In109": 1.49, "C118": -0.34}, "gap_eV": {"r²SCAN+rVV10": 3.18, "HSE06-D3(BJ)": 4.01}, "dipole_e_Å": 0.43, "other_bonds_since_the_reactants": "In109–H120 formed"}, {"state": "the path's end", "is": "a minimum", "energy_eV": 1.08, "lengths_Å": {"C118–Hf88": 2.39, "In109–C118": 2.8, "In109–O102": 4.29}, "stiff_vibrations_per_cm": [1424, 1446, 2892, 2985, 3064], "bonded_neighbours_Å": {"Hf88": "O96 2.05, O79 2.15, O86 2.16, O77 2.17, O101 2.17, O67 2.29, C118 2.39", "O102": "Hf89 2.11, Hf92 2.19, Hf99 2.34", "C118": "H121 1.10, H119 1.11, H120 1.11, Hf88 2.39"}, "bader_charges_e": {"Hf88": 2.6, "O102": -1.36, "In109": 1.52, "C118": -0.41}, "gap_eV": {"r²SCAN+rVV10": 3.11, "HSE06-D3(BJ)": 3.94}, "dipole_e_Å": 0.48}]}, "structures": {"about": "Positions in Å of the reacting groups and the atoms that hold them, with the vacuum along +z. The slab is periodic in its plane, so two bonded atoms may be printed a cell apart. The minima and saddles are r²SCAN+rVV10's."}, "run_times": ["search for the lowest product with the learned potential PET-MAD and D3(BJ), 2 runs (121 atoms): 525 to 650 s each on 16 vCPUs (AMD EPYC, Intel Xeon).", "first guesses at the step's saddles with the learned potential PET-MAD and D3(BJ), 2 runs (121 atoms): 593 to 820 s each on 16 vCPUs (AMD EPYC).", "relaxations with a learned potential, and not DFT, 2 runs (121 atoms): 24 to 68 s each on one shared H100.", "checks of the proposed structures with the learned potential PET-MAD and D3(BJ), 3 runs (121 atoms): 30 to 111 s each on 8 vCPUs (AMD EPYC, Intel Xeon).", "r²SCAN+rVV10 relaxation in VASP, with the learned potential PET-MAD choosing the steps, 10 runs (108 to 121 atoms): 539 to 1,410 s each on 32 vCPUs (AMD EPYC, Intel Xeon).", "r²SCAN+rVV10 single point in VASP, after a rough start in RPBE, 13 runs (108 to 121 atoms): 301 to 616 s each on 32 vCPUs (AMD EPYC, Intel Xeon).", "r²SCAN+rVV10 relaxation of a molecule in VASP, with the learned potential PET-MAD choosing the steps (13 atoms): 1,842 s on 8 vCPUs (AMD EPYC).", "r²SCAN+rVV10 single point of a molecule in VASP, after a rough start in RPBE (13 atoms): 201 s on 8 vCPUs (AMD EPYC).", "search for the step's paths with the learned potential PET-MAD and D3(BJ) (121 atoms): 5,767 s on 16 vCPUs (AMD EPYC).", "searches for saddles and their ends with a learned potential, and not DFT, 3 runs (121 atoms): 16 to 252 s each on one shared H100.", "turning groups about their bonds, with no energies: 3 s on 4 vCPUs (AMD EPYC).", "r²SCAN+rVV10 search for saddles and their ends in VASP, with the learned potential PET-MAD choosing the steps (121 atoms): 42,730 s on 32 vCPUs (Intel Xeon).", "rev-vdW-DF2 single point in VASP, after a rough start in RPBE, 3 runs (121 atoms): 262 to 525 s each on 16 vCPUs (AMD EPYC, Intel Xeon).", "RPBE single point in VASP, after a rough start in RPBE, 3 runs (121 atoms): 251 to 308 s each on 16 vCPUs (AMD EPYC, Intel Xeon).", "HSE06-D3(BJ) single point in VASP, after a rough start in RPBE, 3 runs (121 atoms): 1,046 to 4,141 s each on 32 vCPUs (AMD EPYC).", "r²SCAN+rVV10 force constants by finite differences in VASP, 3 runs (121 atoms): 8,454 to 27,656 s each on 32 vCPUs (AMD EPYC, Intel Xeon)."]}